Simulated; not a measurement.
{"formula": "Rb2TlZrOF5", "space_group": "I4mm", "property": "refractive index and optical absorption", "method": {"name": "r²SCAN by independent particles, moved to HSE06's gap, without excitons, local fields, phonons or spin–orbit coupling", "program": "dft", "known_error": "In our tests on 54 crystals with direct gaps over 1.2 eV, it missed the refractive index measured below the gap by 3% on average, while Abbe numbers were about a quarter too high, and absorption near the edge was often only half the measured."}, "notes": ["If p, d or f levels of Tl form a band edge, spin–orbit coupling mixes them, which can brighten a weak or forbidden transition, though not one that parity forbids.", "The onsets share the error of HSE06's gap. In our tests on ten halides of Tl or Pb, HSE06 without spin–orbit coupling missed the measured gap by 0.3 eV on average, either way.", "In our tests on five halides of Tl or Pb, HSE06's gap with the coupling was 0.4 to 1.0 eV narrower than the measured one.", "Coordinates of k are in the reciprocal axes of the conventional cell.", "The remaining notes are on the crystal's structure and ground state.", "The gap of a halide in r²SCAN is typically 25 to 35% too narrow, by our tests.", "With spin–orbit coupling a gap in r²SCAN is usually too narrow, so it needn't be nearer the real one than the gap without."], "caution": "Some of these results are doubtful; see the notes after them.", "structure": {"cell": {"a": 6.629, "c": 9.349}, "sites": [["Rb", "4b", 0, 0.5, 0], ["Tl", "2a", 0, 0, 0.223], ["Zr", "2a", 0, 0, 0.7501], ["O", "2a", 0, 0, 0.952], ["F", "2a", 0, 0, 0.5197], ["F", "8c", 0.2175, 0.2175, 0.721]], "relaxed_in": "r²SCAN", "starting_structure": "a calculated one from the Alexandria database"}, "values": {"refractive_index_at_long_wavelengths": 1.62, "electronic_permittivity": 2.61, "refractive_index_at_589_nm": 1.64, "refractive_index_at_589_nm_by_polarisation": {"across c": 1.6, "along c": 1.72}, "birefringence_at_long_wavelengths": 0.105, "birefringence_at_589_nm": 0.116, "abbe_number": 37, "onset_of_direct_absorption_at_1_per_μm_eV": 5.32, "onset_above_band_gap_eV": 0.08, "onset_of_direct_absorption_at_10_per_μm_eV": 5.66, "direct_absorption_at_589_nm_per_μm": 0, "efficiency_of_an_ideal_solar_cell_0.5_μm_thick_by_direct_absorption_percent": 0.0}, "ground_state": {"method": "r²SCAN", "program": "dft", "energy_above_hull_meV_per_atom": 74, "magnetic_order": "none"}, "notes_on_the_results": {"notes": ["Every transition is moved up by 0.78 eV, which makes the least direct gap 5.32 eV, as in HSE06. The band gap in HSE06 is 5.24 eV, and without phonons nothing is absorbed between the two.", "The transition across r²SCAN's least direct gap, at the zone-boundary point k = (0.5, 0, 0.5), is weak: its Kane energy 2|p|²/m is 0.56 eV, as a mean over polarisations (0.69 across c and 0.29 along c). The first transition at that point whose mean Kane energy is 1 eV or more lies 1.13 eV higher.", "The polarisations' onsets lie close together: their spread, from where one reaches 1 per μm to where all do, is 0.03 eV.", "Up to 12 eV, the mean ε₂, smoothed by 0.1 eV, has 5 peaks, of which the lowest in energy and the most prominent are 1.3 at 5.9 eV, 2.9 at 6.8 eV, 3.1 at 8.0 eV and 2.7 at 9.5 eV.", "Spin–orbit coupling, which is left out, narrows the least direct gap by 0.24 eV, and may move the onsets by as much."]}, "run_times": {"this_property": ["HSE06 single point with band energies (10 atoms, 3×3×3 k-mesh, bands at 6 k-points): 19 s on 16 vCPUs (Intel Xeon).", "r²SCAN single point with independent-particle optics (10 atoms, 75 k-points, 87 bands, k·p interpolation between the k-points): 47 s on 4 vCPUs (Intel Xeon).", "r²SCAN single point with independent-particle optics (10 atoms, 75 k-points, 1 k-point for the optics, 29 empty bands): 25 s on 4 vCPUs (Intel Xeon).", "Together these used 9.9 vCPU-minutes."]}}